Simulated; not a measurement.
{"formula": "SnS2", "space_group": "R-3m", "property": "orbital make-up of the electronic states", "method": {"name": "r²SCAN+rVV10, with Löwdin's projections of the states", "program": "our DFT code", "known_error": "In our tests on 61 crystals, our DFT code and VASP agreed within 0.05 eV on a centre and 1 point on a share nine times in ten, but another choice of orbitals often changes a share by 10 to 60% of itself, and typically moves a centre by 0.1 eV, or by 0.3 for an early metal's d and 0.7 for a metal's p."}, "notes": ["Our DFT code projects the states on free atoms' orbitals, made orthogonal by Löwdin's method, and our own script averages over energy, so counts and shares are approximate.", "A shell's centre is the mean energy of the middle 80% of its filled states, over all its element's atoms, and its marks are the means around their 10% and 90% points. Its count includes its share of the bonds, so a formally empty shell has one too.", "Energies are from the valence-band top, and states are counted down to −17 eV. A shell may have gaps between its marks, so its centre is a mean and needn't be a level. Weight in a distant band can pull a mark far out, and the centre too.", "The shares of the highest filled and the lowest empty state are means over any states that are degenerate with them. Those within 0.3 eV can differ, since a flatter band nearby can outweigh that state.", "The rest of the states lies in shells that aren't named, such as most elements' outer s, or in no orbital, as between the atoms.", "These states are calculated without spin–orbit coupling, which would split Sn 5p.", "The remaining notes are on the crystal's structure and ground state.", "A crystal with this formula and space group has been made, but this one began from another, predicted structure, and needn't have the same arrangement of atoms.", "The gap in r²SCAN+rVV10 is typically 20 to 30% too narrow, by our tests."], "values": {"filled_shells": {"Sn 5s": {"electrons_per_atom": 1.2, "centre_eV": -7.52, "lower_mark_eV": -13.5, "upper_mark_eV": -5.1}, "Sn 5p": {"electrons_per_atom": 2.0, "centre_eV": null, "lower_mark_eV": null, "upper_mark_eV": -1.8}, "S 3p": {"electrons_per_atom": 4.5, "centre_eV": -1.92, "lower_mark_eV": -5.2, "upper_mark_eV": -0.3}}, "shares_within_0.3_eV_of_the_valence_band_top_percent": {"S 3p": 97, "the rest": 2}, "shares_within_0.3_eV_of_the_conduction_band_bottom_percent": {"S 3p": 51, "Sn 5s": 38, "Sn 5p": 1, "the rest": 9}, "shares_of_the_highest_filled_state_percent": {"S 3p": 97, "the rest": 2}, "shares_of_the_lowest_empty_state_percent": {"S 3p": 52, "Sn 5s": 39, "the rest": 9}}, "structure": {"cell": {"a": 3.661, "c": 35.928}, "sites": [["Sn", "6c", 0, 0, 0.0829], ["S", "6c", 0, 0, 0.2097], ["S", "6c", 0, 0, 0.3755]], "relaxed_in": "r²SCAN+rVV10", "starting_structure": "a calculated one from the Open Quantum Materials Database"}, "ground_state": {"method": "r²SCAN+rVV10", "program": "our DFT code", "energy_above_hull_meV_per_atom": 0, "magnetic_order": "none"}, "notes_on_the_results": {"notes": ["Part of Sn 5p lies far down, among the s bands, which pull its lower mark down to −12.7 eV, and can pull its centre too, which comes out at −5.61 eV, so neither is given as a value."]}, "run_times": {"this_property": ["Our DFT code, r²SCAN+rVV10 single point with density of states (6 atoms, 8×8×8 k-mesh, 18×18×18 k-mesh for the density of states): 14 s on 16 vCPUs (AMD EPYC)."]}}